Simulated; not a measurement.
{"formula": "Mn3Ir", "space_group": "Pm-3m", "property": "relaxed structure and ground state", "method": {"name": "r²SCAN", "program": "ABINIT 10.8.3", "in_general": "The crystal is relaxed with density functional theory in ABINIT, a plane-wave PAW code, using r²SCAN, a meta-GGA functional, with spin. DFT starts from a learned potential's guess (PET-MAD or PET-OMat) where that lies near the starting structure, and from the starting structure too where the guess goes far. A few collinear magnetic orders are tried wherever a moment survives, and the relaxation keeps the starting symmetry unless such an order lowers it. All this is at 0 K, for perfectly ordered crystals, without zero-point energy, spin–orbit coupling, a Hubbard U or long-range dispersion forces. ABINIT's PAW files are the JTH set, which was made with PBE.", "caveats": ["In our tests r²SCAN made most magnetic metals' net moments too large, a few by over half. A weak moment can be several times too large, and even a large one may not be real."]}, "notes": ["In our tests r²SCAN made most magnetic metals' net moments too large, a few by over half. A weak moment can be several times too large, and even a large one may not be real."], "caution": "Some of these results are doubtful; see the notes after them.", "structure": {"cell": {"a": 3.823}, "sites": [["Mn", "3c", 0, 0.5, 0.5], ["Ir", "1a", 0, 0, 0]], "relaxed_in": "r²SCAN", "starting_structure": "a calculated one from the Alexandria database", "before_relaxation": {"space_group": "Pm-3m", "cell": {"a": 3.694}, "sites": [["Mn", "3c", 0, 0.5, 0.5], ["Ir", "1a", 0, 0, 0]]}}, "values": {"volume_Å3_per_atom": 13.97, "density_g_per_cm3": 10.61, "formation_energy_eV_per_atom": -0.364, "band_gap_eV": 0.0, "magnetic_order": "ferrimagnetic", "net_spin_moment_μB_per_formula_unit": 3.72, "largest_atomic_spin_moment_μB": 3.75}, "notes_on_the_results": {"notes": ["Relaxed Mn₃Ir: space group Pm-3m, 4 atoms in the primitive cell, 13.97 Å³ per atom, 10.61 g/cm³", "Neighbours: Mn has 8 Mn at 2.70 Å and 4 Ir at 2.70 Å [cuboctahedron]. Ir has 12 Mn at 2.70 Å [cuboctahedron]. The shortest Ir–Ir distance is 3.82 Å.", "Formation energy: −0.364 eV per atom, from antiferromagnetic δ-Mn (space group Im-3m, lower in r²SCAN than its usual form) and fcc Ir (space group Fm-3m).", "Magnetism: ferrimagnetic, with a net moment of 3.72 μB per formula unit (μ₀M = 0.776 T). Spins are opposed in 2/3 of the Mn–Mn pairs at 2.70 Å and in none at 3.82 Å. The moments within atomic spheres, whose radii are about 0.4 of each atom's shortest bond and so grow with it, are Mn 3.66 and −3.75; Ir 0.14 μB.", "This is the lowest state found from six collinear starts. On the structure relaxed from parallel spins, rougher runs with fewer k-points give the states these energies in meV per Mn, by the share of Mn–Mn pairs that are opposed: this order (2/3 at 2.77 Å and none at 3.92 Å), −342; 1/3 at 2.77 Å and 1/3 at 3.92 Å, −293; 2/3 at 2.77 Å and 1/3 at 3.92 Å, −282; half at 2.77 Å and all at 3.92 Å, −185; parallel, 0. With each relaxed and with the full k-points, this state lies 395 meV per Mn below parallel spins.", "By our own fit to the orders' energies, the couplings compete. So a non-collinear order, which this search leaves out, is likely to be lower.", "This order strains the crystal by up to 2.3%, which is averaged out in the structure above.", "Band gap (r²SCAN): none, so it is a metal. The density of states at the Fermi level, averaged over about 0.1 eV, is 0.37 per eV per atom. Its spin polarisation is 37%, in favour of the minority spin."]}, "run_times": {"this_calculation": ["ABINIT, r²SCAN single point, 9 runs (spin-polarised, light settings): from 2.4 min (4 atoms, 500 k-points) to 9.2 min (8 atoms, 216 k-points) on 16 vCPUs, summing to 48 min.", "The learned potential PET-OMat, finite-difference Hessian to precondition DFT's relaxation, 6 runs: from 7 s to 8 s (both of those: 4 atoms) on 4 vCPUs (Intel Xeon), summing to 45 s.", "ABINIT, r²SCAN relaxation, 6 runs (spin-polarised): from 5.0 min (4 atoms, 500 k-points, 3 steps) to 19 min (8 atoms, 6×6×6 k-mesh, 5 steps) on 16 vCPUs (Intel Xeon), summing to 67 min.", "ABINIT, r²SCAN single point with band energies (4 atoms, 1,936 k-points, bands at 193 k-points, spin-polarised): 10 min on 16 vCPUs (Intel Xeon).", "Together these used 33 vCPU-hours."]}}